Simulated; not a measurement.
{"formula": "BaLaScO4", "space_group": "I4mm", "property": "effective masses", "method": {"name": "r²SCAN without spin–orbit coupling or phonons, as the bare bands' conductivity masses, averaged over each edge's carriers at 300 K", "program": "The DFT code and BoltzTraP2 26.3.1", "known_error": "In our tests against HSE06 with spin–orbit coupling, r²SCAN's mean masses were 8% off for the electrons of 12 semiconductors and 13% off for the holes of nine, which were mostly too light."}, "notes": ["A carrier's mass is the harmonic mean over directions.", "The distance to the next band is the least at one k-point, among the states within 0.1 eV of the edge.", "Coordinates of k are in the reciprocal axes of the conventional cell.", "The remaining notes are on the crystal's structure and ground state.", "The gap in r²SCAN is typically 20 to 30% too narrow, by our tests."], "structure": {"cell": {"a": 4.08, "c": 12.904}, "sites": [["Ba", "2a", 0, 0, 0], ["La", "2a", 0, 0, 0.2857], ["Sc", "2a", 0, 0, 0.6454], ["O", "2a", 0, 0, 0.4697], ["O", "2a", 0, 0, 0.8097], ["O", "4b", 0, 0.5, 0.1585]], "relaxed_in": "r²SCAN", "starting_structure": "a calculated one from the Alexandria database"}, "values": {"electron_mass_mₑ": 0.68, "electron_masses_by_direction_mₑ": {"in the ab plane": 0.6, "along c": 0.93}, "electron_density_of_states_mass_mₑ": 0.68, "effective_density_of_conduction_states_at_300_K_per_cm3": 1.4e+19, "conduction_bottom_at": "zone-boundary point k = (0, 0, 1)", "distance_to_the_next_conduction_band_eV": 0.61, "hole_mass_mₑ": 1.6, "hole_masses_by_direction_mₑ": {"in the ab plane": 5.2, "along c": 0.67}, "hole_density_of_states_mass_mₑ": 5.9, "effective_density_of_valence_states_at_300_K_per_cm3": 3.6e+20, "valence_top_at": "near k = (0.23, 0, 0)", "distance_to_the_next_valence_band_eV": 0.08}, "ground_state": {"method": "r²SCAN", "program": "dft", "energy_above_hull_meV_per_atom": 47, "magnetic_order": "none"}, "run_times": {"this_property": ["r²SCAN single point with band energies, 4 runs (7 atoms, 100 k-points): from 5 s (bands at 1 k-point) to 22 s (bands at 267 k-points) on 4 vCPUs (AMD EPYC), summing to 56 s.", "r²SCAN single point with band energies, 2 runs (7 atoms, 100 k-points, bands at 320 k-points): 9 s each on 16 vCPUs (AMD EPYC).", "BoltzTraP2, band interpolation and Boltzmann transport (7 atoms, 4 bands, 534 irreducible k-points): 9 s on 4 vCPUs (AMD EPYC).", "Together these used 9.1 vCPU-minutes."]}}